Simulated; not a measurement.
{"formula": "MnAgZn4", "space_group": "P4/mmm", "property": "relaxed structure and formation energy", "method": {"name": "r²SCAN", "program": "dft", "known_error": "On magnetic metals in our tests, it missed measured formation enthalpies by 0.08 eV per atom and volumes by 2% on average. Its competing phases and elements may have used any of our builds. Put on one zero, their energies agreed within 0.13 meV per atom in nine of ten, but about one magnetic run in fifty ended in another state."}, "notes": ["The hull is built from a list of measured and predicted phases of these elements, in the same method. Most of those were relaxed by a learned potential and then loosely by DFT, which in a few left the potential's cell as it was.", "In our tests the cohesive energies of 22 transition metals missed by 0.4 eV per atom on average, and a compound carries its elements' errors in proportion.", "The states at the Fermi level are averaged over about 0.1 eV.", "A label such as Zn1 counts that element's sites, in the structure's order.", "The formation energy is relative to antiferromagnetic δ-Mn (lower in r²SCAN than its usual form), fcc Ag and hcp Zn.", "Our list of phases has no other structure of this formula, so none was compared.", "r²SCAN can give a metal moments that are too large, or that the real one lacks, and can choose the wrong order."], "caution": "Some of these results are doubtful; see the notes after them.", "structure": {"cell": {"a": 2.838, "c": 10.904}, "sites": [["Mn", "1a", 0, 0, 0], ["Ag", "1d", 0.5, 0.5, 0.5], ["Zn", "2g", 0, 0, 0.3231], ["Zn", "2h", 0.5, 0.5, 0.165]], "relaxed_in": "r²SCAN", "before_relaxation": {"source": "a calculated one from the Alexandria database", "space_group": "P4/mmm", "cell": {"a": 2.958, "c": 10.215}, "sites": [["Mn", "1a", 0, 0, 0], ["Ag", "1d", 0.5, 0.5, 0.5], ["Zn", "2g", 0, 0, 0.3187], ["Zn", "2h", 0.5, 0.5, 0.1564]]}}, "values": {"formation_energy_eV_per_atom": -0.048, "energy_above_hull_meV_per_atom": 36, "cohesive_energy_eV_per_atom": 2.05, "band_gap_eV": 0.0, "states_at_fermi_level_per_eV_per_atom": 0.33, "unenhanced_sommerfeld_coefficient_mJ_per_K2_per_mol_of_atoms": 0.79, "density_g_per_cm3": 8.03, "volume_Å3_per_atom": 14.63, "magnetic_order": "antiferromagnetic", "kind_of_order_is_decided_in_this_method": false, "net_moment_μB_per_formula_unit": 0.0, "dimensions_of_bonding": 3, "is_polar": false, "nearest_neighbours_Å": {"Zn–Zn": 2.65, "Mn–Zn": 2.69, "Ag–Zn": 2.78}, "neighbours": {"Mn": "8 Zn at 2.69 Å and 4 Mn at 2.84 Å [cuboctahedron]", "Ag": "8 Zn at 2.78 Å and 4 Ag at 2.84 Å [cuboctahedron]", "Zn1": "8 Zn (4 at 2.65 and 4 at 2.84 Å) and 4 Ag at 2.78 Å [cuboctahedron]", "Zn2": "8 Zn (4 at 2.65 and 4 at 2.84 Å) and 4 Mn at 2.69 Å [cuboctahedron]"}, "lowest_mixture_of_other_formulas": [{"formula": "MnZn3", "space_group": "Pm-3m", "share_of_atoms": 0.667, "formation_energy_eV_per_atom": -0.101, "structure_is_from": "the Materials Project"}, {"formula": "Ag6Zn7", "space_group": "R-3m", "share_of_atoms": 0.271, "formation_energy_eV_per_atom": -0.052, "structure_is_from": "Alexandria"}, {"formula": "Ag2Zn", "space_group": "P-62m", "share_of_atoms": 0.062, "formation_energy_eV_per_atom": -0.038, "structure_is_from": "Alexandria"}], "energy_above_that_mixture_meV_per_atom": 36}, "notes_on_the_results": {"notes": ["DFT reaches this structure both by itself and after a learned potential has taken the relaxation's first steps. No distortion of lower symmetry was looked for, except any that an order of spins or orbitals brings, so the crystal may be unstable against one.", "The magnetic order is undecided, since the lowest states are too close to rank with confidence."]}, "run_times": {"relaxation_and_ground_state": ["The learned potential PET-OMat, first guess at the structure, which DFT may not use (6 atoms): 7 s on 4 vCPUs (AMD EPYC).", "r²SCAN single point, 10 runs (spin-polarised): from 10 s (6 atoms, 128 k-points) to 29 s (6 atoms, 972 k-points) on 4 vCPUs (AMD EPYC), summing to 3.1 min.", "r²SCAN single point, 8 runs (spin-polarised): from 9 s (12 atoms, 256 k-points, light settings) to 35 s (24 atoms, 288 k-points) on 16 vCPUs (AMD EPYC), summing to 2.8 min.", "r²SCAN relaxation, 6 runs (spin-polarised): from 10 s (6 atoms, 484 k-points, 8 steps) to 48 s (24 atoms, 169 k-points, 5 steps) on 16 vCPUs (AMD EPYC), summing to 2.0 min.", "r²SCAN relaxation (6 atoms, 243 k-points, spin-polarised, 6 steps): 20 s on 4 vCPUs (AMD EPYC).", "r²SCAN single point with band energies (12 atoms, 576 k-points, bands at 147 k-points, spin-polarised): 33 s on 16 vCPUs (AMD EPYC).", "Together these used 99 vCPU-minutes."]}}